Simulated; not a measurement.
{"formula": "Ce3Cu4Sn4", "space_group": "Immm", "property": "band gap", "method": {"name": "HSE06, without phonons or spin–orbit coupling", "program": "dft", "known_error": "In our tests HSE06 gave no result for about one crystal in 500."}, "notes": ["The remaining notes are on the crystal's structure and ground state.", "r²SCAN leaves the 4f electron of trivalent Ce at the Fermi level, which can make an insulator a metal. A partly filled 4f shell has several states in r²SCAN, and a calculation can end in one that is up to 0.1 eV per atom above the lowest.", "r²SCAN can give a metal moments that are too large, or that the real one lacks, and can choose the wrong order."], "caution": "The crystal's structure or ground state is in some doubt; see the notes after the results.", "values": {"band_gap_eV": null}, "structure": {"cell": {"a": 4.618, "b": 6.99, "c": 15.083}, "sites": [["Ce", "2a", 0, 0, 0], ["Ce", "4j", 0.5, 0, 0.3651], ["Cu", "8l", 0, 0.3191, 0.3333], ["Sn", "4h", 0, 0.1998, 0.5], ["Sn", "4i", 0, 0, 0.2166]], "relaxed_in": "r²SCAN", "starting_structure": "a calculated one from the Materials Project"}, "ground_state": {"method": "r²SCAN", "program": "dft", "energy_above_hull_meV_per_atom": 0, "band_gap_eV": 0.0, "band_gap_with_spin_orbit_eV": 0.0, "magnetic_order": "antiferromagnetic", "kind_of_order_is_decided_in_this_method": false}, "notes_on_the_results": {"notes": ["HSE06 gave no result. The electrons did not reach self-consistency.", "The remaining notes are on the crystal's structure and ground state.", "The magnetic order is undecided, since the states that were compared may fill their orbitals differently.", "In its magnetic order, a distortion shifts atoms by up to 0.01 Å, which is averaged out in the structure that is given."]}, "run_times": {"this_property": ["r²SCAN single point, with its SCF unconverged (22 atoms, 120 k-points, spin-polarised, light settings): 22 min on 16 vCPUs (AMD EPYC).", "r²SCAN single point (22 atoms, 120 k-points, spin-polarised, light settings): 53 min on 32 vCPUs (AMD EPYC).", "r²SCAN single point (22 atoms, 120 k-points, spin-polarised, light settings): 71 min on 16 vCPUs (AMD EPYC).", "r²SCAN relaxation, with its SCF unconverged, 2 runs (22 atoms, spin-polarised): 18 min (100 k-points) and 58 min (6×6×6 k-mesh) on 16 vCPUs (AMD EPYC).", "r²SCAN relaxation, 2 runs (22 atoms, spin-polarised): 2.4 h (100 k-points, 12 steps) and 2.6 h (6×6×6 k-mesh, 4 steps) on 32 vCPUs (AMD EPYC).", "HSE06 single point with band energies, with its SCF unconverged, 4 runs (22 atoms, 3×3×3 k-mesh, bands at 14 k-points, spin-polarised): 4.8 to 17 min each on 32 vCPUs (AMD EPYC), summing to 37 min.", "PBEsol+U single point (22 atoms, 8 k-points, spin-polarised): 11 min on 16 vCPUs (AMD EPYC).", "PBEsol+U single point (22 atoms, 8 k-points, spin-polarised): 39 s on 4 vCPUs (AMD EPYC).", "PBEsol+U search for the lowest filling of the orbitals (22 atoms, 8 k-points, spin-polarised, light settings): 3.5 min on 4 vCPUs (AMD EPYC).", "Together these used 256 vCPU-hours."]}}